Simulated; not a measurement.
{"formula": "LaCu2Ge2", "space_group": "I4/mmm", "property": "surface energy and work function", "of": {"face": "(1 0 3)", "termination": "Cu, with Ge at 0.34 Å beneath it as cut"}, "method": {"name": "r²SCAN on a slab", "program": "dft", "known_error": "In our r²SCAN tests, work functions were 0.2 eV too low on average and up to 0.7 (37 faces of 16 crystals), and five elements' mean surface energies within 21% of measurement; compounds' are untested."}, "notes": ["The surface stress is rough: in our test on one face of a metal, it went from 0.8 to 1.9 N/m with the mesh and the thickness.", "The slab is bare and stoichiometric. A learned potential (PET-OMat) chose its cut and starting positions, from which r²SCAN relaxed it. A reconstruction may have been missed, and no other thickness was tried."], "caution": "The crystal's structure or ground state is in some doubt; see the notes after the results.", "structure": {"cell": {"a": 4.224, "c": 10.136}, "sites": [["La", "2a", 0, 0, 0], ["Cu", "4d", 0, 0.5, 0.25], ["Ge", "4e", 0, 0, 0.3743]], "relaxed_in": "r²SCAN", "starting_structure": "a calculated one from the Materials Project", "slab": {"atoms": 30, "thickness_A": 15.8, "surface_cell": {"a": 4.22, "b": 8.38, "gamma": 104.6}}}, "values": {"surface_energy_J_per_m2": 1.01, "work_function_eV": 3.89, "tensile_surface_stress_averaged_over_directions_N_per_m": 0.4, "outer_atoms_move_out_from_slab_middle_A": {"Cu": -0.42}}, "ground_state": {"method": "r²SCAN", "program": "dft", "energy_above_hull_meV_per_atom": 0, "magnetic_order": "none"}, "notes_on_the_results": {"notes": ["The cut breaks 17.5 La–Cu (3.30 Å), 11.7 La–Ge (3.25 Å), 5.8 Cu–Cu (2.99 Å), 5.8 Cu–Ge (2.46 Å) and 2.9 Ge–Ge (2.55 Å) bonds per nm², for the two new faces together.", "The remaining notes are on the crystal's structure and ground state.", "Learned potentials relaxed some other structures of this formula and put them higher, and DFT didn't calculate them, so one may still be lower."]}, "run_times": {"this_property": ["The learned potential PET-OMat, first guess at the structure, which DFT may not use (5 atoms): 10 s on 4 vCPUs (AMD EPYC).", "The learned potential PET-OMat, screening and relaxations of candidate slabs, 3 runs (at most 112 atoms): from 36 s (1 face) to 2.6 min (13 faces) on 16 vCPUs (AMD EPYC), summing to 4.0 min.", "r²SCAN relaxation in a fixed cell, 5 runs (cell with vacuum): from 15 s (15 atoms, 81 k-points, 5 steps) to 1.9 min (30 atoms, 45 k-points, 5 steps) on 16 vCPUs (AMD EPYC), summing to 5.0 min.", "r²SCAN single point (30 atoms, 91 k-points, cell with vacuum): 4 s on one H100 GPU.", "r²SCAN single point, 4 runs: from 11 s (5 atoms, 13×13×13 k-mesh) to 3.5 min (5 atoms, 2,275 k-points) on 4 vCPUs (AMD EPYC), summing to 4.8 min.", "r²SCAN single point, 5 runs: from 20 s (10 atoms, 1,183 k-points) to 63 s (20 atoms, 169 k-points, cell with vacuum) on 16 vCPUs (AMD EPYC), summing to 3.3 min.", "Together these used 3.6 vCPU-hours and 4 s of an H100.", "These runs were for 5 cuts of its faces together."]}}